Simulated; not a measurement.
{"formula": "Rh3IrAl4", "space_group": "Pmmm", "property": "Bader charges", "method": {"name": "r²SCAN, with Bader's analysis of the density", "program": "our DFT code", "known_error": "In our tests on over 100 crystals, our DFT code's and VASP's mean charges of an element differed by 0.01 e in the median, and by about 0.3 e at most, in perchlorates, where our DFT code's match a calculation with all the electrons."}, "notes": ["Sites are numbered by element in the order of the structure's list, and are given only where an element's atoms differ by 0.05 e or more.", "A Bader charge is not an oxidation state: in a salt it's usually smaller, and in an alloy it also counts how the atoms share the space.", "Our own script averages the atoms' charges, and gives any maximum of the density on a bond between two like atoms of a non-metal or metalloid to those atoms.", "Electrons between the atoms, as in an electride, count as an atom's unless the density has a maximum there.", "The values leave out spin–orbit coupling."], "structure": {"cell": {"a": 2.98, "b": 4.22, "c": 8.433}, "sites": [["Rh", "1a", 0, 0, 0], ["Rh", "2r", 0, 0.5, 0.2495], ["Ir", "1c", 0, 0, 0.5], ["Al", "1f", 0.5, 0.5, 0], ["Al", "1h", 0.5, 0.5, 0.5], ["Al", "2s", 0.5, 0, 0.2488]], "relaxed_in": "r²SCAN", "starting_structure": "a calculated one from the Alexandria database"}, "values": {"mean_charges_e": {"Rh": -2.01, "Ir": -2.59, "Al": 2.15}, "charges_of_unlike_sites_e": {"Rh1": -2.09, "Rh2": -1.97, "Al1": 2.1, "Al2": 2.21, "Al3": 2.15}, "mean_basin_volumes_Å3": {"Rh": 21.1, "Ir": 23.9, "Al": 4.7}}, "ground_state": {"method": "r²SCAN", "program": "our DFT code", "energy_above_hull_meV_per_atom": 1, "magnetic_order": "none"}, "run_times": {"this_property": ["Our DFT code, r²SCAN single point with Bader charges (8 atoms, 840 k-points): 22 s on 4 vCPUs (AMD EPYC)."]}}